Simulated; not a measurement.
{"formula": "LiB5O7(OH)2", "space_group": "P2_1/c", "property": "Bader charges", "method": {"name": "r²SCAN, with Bader's analysis of the density", "program": "our DFT code", "known_error": "In our tests on over 100 crystals, our DFT code's and VASP's mean charges of an element differed by 0.01 e in the median, and by about 0.3 e at most, in perchlorates, where our DFT code's match a calculation with all the electrons."}, "notes": ["Sites are numbered by element in the order of the structure's list, and are given only where an element's atoms differ by 0.05 e or more.", "A Bader charge is not an oxidation state: in a salt it's usually smaller, and in an alloy it also counts how the atoms share the space.", "Our own script averages the atoms' charges, and gives any maximum of the density on a bond between two like atoms of a non-metal or metalloid to those atoms.", "The remaining notes are on the crystal's structure and ground state.", "The gap in r²SCAN is typically 20 to 30% too narrow, by our tests."], "structure": {"cell": {"a": 5.507, "b": 9.065, "c": 13.578, "beta": 91.92}, "sites": [["Li", "4e", 0.0255, 0.0913, 0.1977], ["H", "4e", 0.1598, 0.7403, 0.9225], ["H", "4e", 0.3802, -0.003, 0.0819], ["B", "4e", 0.0153, 0.1674, 0.3991], ["B", "4e", 0.2204, 0.1394, 0.9905], ["B", "4e", 0.265, 0.0379, 0.657], ["B", "4e", 0.3157, 0.1761, 0.8144], ["B", "4e", 0.4015, 0.7011, 0.8192], ["O", "4e", 0.0397, 0.2443, 0.9822], ["O", "4e", 0.149, 0.1948, 0.3192], ["O", "4e", 0.1479, 0.5565, 0.0935], ["O", "4e", 0.1948, 0.0616, 0.7511], ["O", "4e", 0.2003, 0.7328, 0.3553], ["O", "4e", 0.2419, 0.0665, 0.0791], ["O", "4e", 0.3622, 0.1109, 0.9133], ["O", "4e", 0.459, 0.112, 0.6194], ["O", "4e", 0.4565, 0.7237, 0.7242]], "relaxed_in": "r²SCAN", "starting_structure": "a measured one from the Crystallography Open Database"}, "values": {"mean_charges_e": {"Li": 0.91, "H": 0.65, "B": 2.43, "O": -1.6}, "charges_of_unlike_sites_e": {"O1": -1.62, "O2": -1.64, "O3": -1.64, "O4": -1.64, "O5": -1.48, "O6": -1.49, "O7": -1.61, "O8": -1.64, "O9": -1.63}, "mean_basin_volumes_Å3": {"Li": 3.3, "H": 1.7, "B": 1.5, "O": 17.0}}, "ground_state": {"method": "r²SCAN", "program": "our DFT code", "energy_above_hull_meV_per_atom": 0, "magnetic_order": "none"}, "run_times": {"this_property": ["Our DFT code, r²SCAN single point with Bader charges (68 atoms, 60 k-points): 51 s on 16 vCPUs (AMD EPYC)."]}}